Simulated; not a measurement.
{"formula": "In2WO6", "space_group": "P2/c", "property": "spin–orbit splittings at the band edges", "method": {"name": "r²SCAN with spin–orbit coupling", "program": "dft", "known_error": "In our tests on 11 semiconductors with no atom heavier than tellurium, r²SCAN's split-off energies were typically 5% under the measured ones (in Carrier and Wei, arXiv:cond-mat/0403409), while its gaps are usually too narrow, and its spin splittings have had only one test against measurement (Sakano et al., arXiv:1205.3005)."}, "notes": ["The bands, and so the gap, were made self-consistent with spin–orbit coupling, with no atom moved.", "The crystal has an inversion, which with time reversal keeps every level twofold, so no band's spins are split.", "Coordinates of k are in the reciprocal axes of the conventional cell.", "The remaining notes are on the crystal's structure and ground state.", "The gap in r²SCAN is typically 20 to 30% too narrow, by our tests."], "structure": {"cell": {"a": 7.364, "b": 5.119, "c": 11.677, "beta": 97.7}, "sites": [["In", "2e", 0, 0.2087, 0.25], ["In", "2f", 0.5, 0.2808, 0.25], ["In", "4g", 0.2677, 0.2646, 0.8952], ["W", "4g", 0.2352, 0.2301, 0.6036], ["O", "4g", 0.0018, 0.0914, 0.6172], ["O", "4g", 0.1634, 0.3892, 0.4677], ["O", "4g", 0.1919, 0.484, 0.7259], ["O", "4g", 0.2909, 0.0114, 0.2655], ["O", "4g", 0.3416, 0.0656, 0.0556], ["O", "4g", 0.4696, 0.4099, 0.6252]], "relaxed_in": "r²SCAN", "starting_structure": "a calculated one from the Alexandria database"}, "values": {"r²SCAN_gap_without_the_coupling_eV": 2.86, "r²SCAN_gap_with_the_coupling_eV": 2.84, "valence_top_at": "Γ", "conduction_bottom_at": "zone-boundary point k = (0.5, 0, 0)", "valence_spin_splitting_meV": 0, "valence_spin_splitting_coefficient_α_eV_Å": 0, "conduction_spin_splitting_meV": 0, "conduction_spin_splitting_coefficient_α_eV_Å": 0}, "ground_state": {"method": "r²SCAN", "program": "dft", "energy_above_hull_meV_per_atom": 22, "magnetic_order": "none"}, "notes_on_the_results": {"notes": ["Without the coupling, neither edge is a threefold level that lies clear of the other bands, so no split-off energy is given.", "The remaining notes are on the crystal's structure and ground state.", "The crystal lies 22 meV per atom above another structure of this formula, one built by analogy with a form of Fe₂WO₆, in space group Pbcn."]}, "run_times": {"this_property": ["r²SCAN+SOC single point with band energies (36 atoms, 24 k-points, with a search for the band edges over many further k-points): 24 s on 16 vCPUs (AMD EPYC)."]}}